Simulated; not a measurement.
{"material": "amorphous Nb₅₆Ti₃₈Zn₆ oxide", "family": "optical oxide films and glasses", "design": {"base": "Nb", "second": "Ti", "second_percent": 38, "third": "Zn", "third_percent": 6, "fourth": null, "fourth_percent": 0}, "nominal_atomic_percent": {"Nb": 17.39, "O": 68.94, "Ti": 11.8, "Zn": 1.86}, "method": "One cell of this glass, which learned potentials quenched from the melt and DFT then relaxed. One cell's values scatter about the glass's. Springs kept the hot anions from pairing. So fast a quench leaves more disorder than a real glass has, and the composition may really crystallise or unmix. VASP then calculated the cells in r²SCAN+rVV10 at one k-point, without spin. A cell counts as relaxed if no force is over 0.15 eV/Å. A learned potential proposes how the ions follow a strain or a field, and directions in which it slides are pinned. That can leave one cell's modulus a fifth too high. The moduli are Voigt's averages, an upper bound. Neighbours are counted within 1.32 times the cation's usual distance to its three nearest anions, and their means are over the cations. The mean bond length averages each kind of bond's median. The formation energy is from the elements' crystals and molecules, whose runs had their own cutoff and k-meshes, with no correction. The electrons' responses are plain r²SCAN's. The spectrum is of independent electrons on a finer mesh, with the empty bands raised by HSE06's shift. Tauc's line is fitted where α is 30,000 to 200,000 per cm, and no gap is given where it ends well below the cells' lowest transitions. The index is at 633 nm, from ε∞ in a finite field, with that spectrum's dispersion.", "check_against_measurements": {"summary": "Against measurements on dense films and bulk glasses of oxides and oxynitrides, this method's mean error, and its root-mean-square error in a change, were: density 1% low and 5% (45 cases); Young's modulus 18% low and 21% (29 cases); index 1% high and 3% (34 cases); dielectric constant κ 3% low and 37% (76 cases); Tauc gap 13% low and 23% (31 cases, and 1 with no value). Over amorphous materials of all sorts, they were 1% high and 2% for 50 bond lengths, and 1% high and 13% for 53 coordination numbers. No formation energy or thermal conductivity was compared.", "properties": {"density": {"bar": "met", "least_change_taken_as_resolved": "12%"}, "Young's modulus": {"bar": "missed, with an error in a change of 21% (23% among films), against a bar of 11% and 64% for predicting no change", "least_change_taken_as_resolved": "26%"}, "refractive index": {"bar": "missed, with an error in a change of 4.1% among films, against a bar of 3.5% and 19% for predicting no change", "least_change_taken_as_resolved": "7%"}, "dielectric constant κ": {"bar": "missed, with an error in a change of 37% (45% among films), against a bar of 15% and 90% for predicting no change", "least_change_taken_as_resolved": "57%"}, "Tauc gap": {"bar": "missed, with an error in a change of 23%, against a bar of 9% and 39% for predicting no change", "least_change_taken_as_resolved": "26%"}, "mean bond length": {"bar": "missed, with an error in a change of 2.7% among films, against a bar of 2% and 22% for predicting no change", "least_change_taken_as_resolved": "4%"}, "mean coordination number": {"bar": "missed, with an error in a change of 13% (15% among films), against a bar of 10% and 69% for predicting no change", "least_change_taken_as_resolved": "17%"}}}, "atoms_in_the_cell": {"Nb": 18, "O": 71, "Ti": 12, "Zn": 2}, "density_g_per_cm3": 4.092, "youngs_modulus_gpa": 86.132, "mean_coordination": 5.406, "mean_bond_length_angstrom": 1.957, "formation_energy_ev_per_atom": -2.941, "static_dielectric_constant": 22.634, "refractive_index": 2.189, "tauc_gap_ev": 4.189, "bulk_modulus_gpa": 60.264, "shear_modulus_gpa": 34.131, "electronic_dielectric_constant": 4.539, "hse06_gap_between_levels_at_gamma_ev": 4.183, "failures": [], "structure_from_the_learned_potential": {"cubic_cell_side_angstrom": 11.239, "positions_angstrom": {"Nb": [[6.467, 4.367, 11.225], [5.817, 2.424, 5.32], [0.62, 6.361, 0.556], [3.532, 9.982, 8.21], [10.437, 10.408, 3.584], [6.786, 4.716, 3.322], [3.577, 5.369, 10.053], [9.839, 2.876, 7.996], [1.132, 7.471, 3.61], [0.996, 5.424, 6.576], [4.057, 0.483, 3.438], [0.711, 0.593, 6.77], [9.714, 10.746, 9.453], [2.821, 2.536, 1.078], [8.635, 0.067, 5.892], [4.465, 8.676, 3.922], [5.895, 7.51, 0.879], [6.352, 1.539, 1.262]], "O": [[10.449, 3.747, 9.528], [2.422, 1.326, 2.965], [6.112, 10.965, 0.587], [4.717, 8.663, 11.198], [0.586, 8.111, 10.655], [2.548, 6.067, 3.462], [0.602, 6.72, 7.928], [2.944, 5.9, 6.567], [8.14, 3.411, 7.675], [9.889, 6.53, 0.241], [9.376, 1.264, 9.257], [2.521, 6.385, 11.127], [3.785, 3.605, 11.169], [5.706, 3.39, 6.827], [0.615, 10.693, 2.42], [1.221, 8.072, 1.758], [9.7, 8.056, 9.11], [8.511, 7.408, 5.993], [2.409, 10.37, 0.287], [0.637, 1.94, 8.342], [11.191, 5.985, 2.336], [10.917, 4.105, 6.877], [7.181, 7.374, 10.55], [8.053, 0.93, 1.563], [9.416, 0.818, 4.142], [7.427, 3.203, 4.414], [4.09, 10.443, 4.774], [10.937, 8.633, 4.029], [9.937, 1.373, 6.699], [1.309, 1.642, 5.48], [4.7, 8.87, 7.243], [2.07, 4.147, 5.223], [9.378, 9.936, 2.106], [6.914, 6.228, 4.262], [6.105, 3.517, 1.792], [7.126, 5.844, 1.606], [2.434, 8.56, 4.257], [5.684, 4.533, 9.374], [11.153, 3.011, 3.549], [6.541, 2.456, 10.867], [4.025, 6.63, 8.803], [7.065, 8.772, 1.636], [11.218, 10.097, 8.317], [1.433, 2.065, 11.165], [2.483, 11.16, 7.228], [2.23, 4.339, 9.055], [5.81, 1.266, 3.242], [4.124, 1.753, 5.066], [8.927, 7.319, 3.066], [4.282, 10.851, 9.67], [0.395, 6.343, 5.156], [6.201, 8.834, 4.503], [8.134, 4.774, 10.705], [5.932, 6.058, 6.96], [5.038, 4.234, 4.235], [6.97, 0.905, 5.902], [0.713, 4.644, 0.007], [4.232, 1.167, 1.187], [10.892, 10.653, 10.935], [5.074, 5.798, 0.169], [2.389, 3.715, 2.412], [8.596, 9.792, 4.785], [8.646, 10.327, 7.576], [11.038, 10.652, 5.616], [2.271, 8.796, 8.695], [4.814, 7.486, 2.44], [8.304, 10.076, 10.523], [4.384, 7.036, 5.055], [4.225, 10.054, 2.349], [8.77, 4.411, 2.813], [8.109, 5.919, 8.364]], "Ti": [[8.616, 6.596, 9.942], [0.945, 3.218, 9.787], [1.538, 2.833, 3.949], [0.408, 8.302, 8.874], [3.514, 5.322, 4.708], [7.925, 10.28, 1.024], [4.273, 10.382, 0.293], [9.274, 5.993, 2.022], [0.859, 9.758, 0.782], [7.869, 7.93, 4.495], [6.739, 4.722, 7.905], [4.466, 7.018, 7.013]], "Zn": [[9.296, 2.706, 3.69], [8.799, 8.373, 7.477]]}}, "structure_relaxed_by_dft": {"cubic_cell_side_angstrom": 11.255, "positions_angstrom": {"Nb": [[6.465, 4.404, 11.246], [5.902, 2.415, 5.365], [0.669, 6.371, 0.548], [3.525, 10.009, 8.243], [10.421, 10.464, 3.517], [6.773, 4.732, 3.327], [3.583, 5.357, 10.065], [9.844, 2.823, 8.027], [1.093, 7.489, 3.639], [0.996, 5.419, 6.581], [4.094, 0.508, 3.458], [0.675, 0.562, 6.767], [9.688, 10.617, 9.416], [2.828, 2.545, 1.108], [8.705, 11.225, 5.918], [4.446, 8.722, 3.998], [5.891, 7.519, 0.987], [6.35, 1.551, 1.246]], "O": [[10.424, 3.558, 9.644], [2.467, 1.373, 2.961], [6.106, 10.981, 0.596], [4.736, 8.675, 0.019], [0.601, 8.053, 10.666], [2.547, 6.078, 3.466], [0.598, 6.772, 7.908], [2.931, 5.909, 6.585], [8.208, 3.557, 7.76], [9.909, 6.525, 0.253], [9.373, 1.13, 9.154], [2.567, 6.381, 11.184], [3.828, 3.626, 11.24], [5.811, 3.446, 6.841], [0.618, 10.738, 2.38], [1.235, 8.083, 1.772], [9.717, 8.185, 9.172], [8.664, 7.47, 5.833], [2.408, 10.361, 0.314], [0.652, 1.911, 8.316], [11.234, 5.987, 2.335], [10.966, 4.109, 6.998], [7.224, 7.472, 10.656], [8.051, 0.925, 1.551], [9.48, 0.827, 4.063], [7.449, 3.242, 4.428], [4.077, 10.476, 4.817], [10.947, 8.68, 4.014], [9.928, 1.407, 6.645], [1.306, 1.564, 5.439], [4.656, 8.878, 7.246], [2.07, 4.145, 5.252], [9.446, 9.928, 1.995], [6.933, 6.262, 4.233], [6.113, 3.529, 1.785], [7.113, 5.841, 1.593], [2.41, 8.542, 4.327], [5.661, 4.56, 9.376], [11.153, 3.072, 3.622], [6.559, 2.485, 10.874], [4.009, 6.625, 8.815], [7.038, 8.816, 1.748], [11.247, 10.097, 8.261], [1.464, 2.066, 11.176], [2.437, 11.126, 7.243], [2.238, 4.333, 9.068], [5.841, 1.273, 3.241], [4.195, 1.755, 5.098], [8.957, 7.346, 2.984], [4.276, 10.865, 9.711], [0.367, 6.318, 5.15], [6.188, 8.842, 4.547], [8.108, 4.835, 10.638], [5.956, 6.109, 6.973], [5.042, 4.259, 4.219], [7.078, 0.939, 5.91], [0.703, 4.675, 11.186], [4.249, 1.172, 1.204], [10.907, 10.564, 10.867], [5.099, 5.843, 0.144], [2.318, 3.74, 2.4], [8.57, 9.852, 4.642], [8.636, 10.19, 7.505], [10.92, 10.655, 5.635], [2.285, 8.83, 8.792], [4.799, 7.491, 2.501], [8.271, 10.07, 10.549], [4.372, 7.044, 5.087], [4.236, 10.085, 2.402], [8.763, 4.396, 2.772], [8.104, 6.167, 8.359]], "Ti": [[8.625, 6.691, 10.04], [0.951, 3.174, 9.786], [1.528, 2.85, 3.975], [0.426, 8.324, 8.871], [3.512, 5.349, 4.71], [7.92, 10.287, 1.037], [4.276, 10.387, 0.308], [9.335, 5.969, 2.018], [0.849, 9.746, 0.783], [7.896, 7.976, 4.399], [6.767, 4.806, 7.95], [4.45, 7.031, 7.035]], "Zn": [[9.291, 2.708, 3.68], [8.695, 8.05, 7.545]]}}, "run_times": ["melt and quench on the learned potential PET-MAD-S 1.6 (with VASP's single points, to correct its pressure), 6 runs (96 to 103 atoms): 4,114 to 8,806 s each on 4 vCPUs (AMD EPYC, Intel Xeon).", "r²SCAN+rVV10 relaxation in VASP, 6 runs (96 to 103 atoms): 718 to 11,424 s each on 16 vCPUs (AMD EPYC, Intel Xeon).", "r²SCAN response to a field in VASP, 4 runs (103 atoms): 2,082 to 3,662 s each on 16 vCPUs (AMD EPYC, Intel Xeon).", "r²SCAN response to a field in VASP (again, by damped steps, as the Born charges had missed their sum rule) (103 atoms): 6,234 s on 16 vCPUs (AMD EPYC).", "r²SCAN+rVV10 force constants in VASP, 4 runs (103 atoms): 1,138 to 2,156 s each on 16 vCPUs (AMD EPYC, Intel Xeon).", "r²SCAN+rVV10 elastic constants in VASP, 6 runs (96 to 103 atoms): 1,794 to 5,217 s each on 16 vCPUs (AMD EPYC, Intel Xeon).", "HSE06 levels in VASP, 4 runs (103 atoms): 381 to 522 s each on 16 vCPUs (AMD EPYC).", "r²SCAN optical spectrum in VASP, 4 runs (103 atoms): 956 to 1,370 s each on 16 vCPUs (AMD EPYC)."]}